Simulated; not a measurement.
{"formula": "Bi6FeNb3O18", "space_group": "P1", "property": "effective masses", "method": {"name": "r²SCAN+U without spin–orbit coupling or phonons, as the bare bands' conductivity masses, averaged over each edge's carriers at 300 K", "program": "The DFT code and BoltzTraP2 26.3.1"}, "notes": ["A carrier's mass is the harmonic mean over directions.", "The distance to the next band is the least at one k-point, among the states within 0.1 eV of the edge.", "Spin–orbit coupling on its heavy atoms can change the masses markedly.", "The moments are held in their order, which a real crystal may have lost at 300 K. Another order, even of nearly the same energy, can halve or double a heavy mass.", "Values are capped at 50 mₑ. A heavier mass is only rough, and the interpolation's noise can make it far too light.", "These masses can depend strongly on the U, and with the same U two codes differed by a quarter in one of our tests. Real carriers in such a crystal may hop as small polarons, which are left out.", "The remaining notes are on the crystal's structure and ground state.", "In our tests on oxides, the gap in r²SCAN with a U missed measured ones by 0.5 eV on average, and was about as often too wide as too narrow.", "r²SCAN+U can choose the wrong magnetic order, or give one to a crystal that really has none."], "caution": "Some of these results are doubtful; see the notes after them.", "structure": {"cell": {"a": 5.44, "b": 5.501, "c": 13.093, "alpha": 90.2, "beta": 101.65, "gamma": 90.24}, "sites": [["Bi", "1a", 0, 0, 0], ["Bi", "1a", 0.0399, 0.5111, 0.1948], ["Bi", "1a", 0.2661, 0.509, 0.6153], ["Bi", "1a", 0.4432, 0.4691, -0.0043], ["Bi", "1a", 0.5887, 0.99, 0.1997], ["Bi", "1a", 0.7448, 1.0124, 0.6157], ["Fe", "1a", 0.3341, 0.0652, 0.7767], ["Nb", "1a", 0.1676, 0.0591, 0.4279], ["Nb", "1a", 0.6678, 0.561, 0.4285], ["Nb", "1a", 0.8417, 0.5696, 0.7793], ["O", "1a", 0.026, 0.305, 0.7303], ["O", "1a", 0.0282, 0.0651, 0.2878], ["O", "1a", 0.0944, 0.7959, 0.7327], ["O", "1a", 0.247, 0.2742, 0.1003], ["O", "1a", 0.2697, 0.7697, 0.1008], ["O", "1a", 0.329, 0.1111, 0.5989], ["O", "1a", 0.3455, 0.0947, 0.921], ["O", "1a", 0.3699, 0.3777, 0.4253], ["O", "1a", 0.4648, 0.8795, 0.4281], ["O", "1a", 0.5278, 0.3925, 0.7676], ["O", "1a", 0.6435, 0.8851, 0.7673], ["O", "1a", 0.6665, 0.5897, 0.2877], ["O", "1a", 0.6707, 0.6074, 0.5977], ["O", "1a", 0.7505, 0.2745, 0.1006], ["O", "1a", 0.7781, 0.7738, 0.1031], ["O", "1a", 0.9064, 0.3067, 0.468], ["O", "1a", 0.968, 0.5627, 0.9194], ["O", "1a", 0.9698, 0.8057, 0.4714]], "relaxed_in": "r²SCAN+U (U = 2.5 eV on Fe)", "starting_structure": "a calculated one from the Materials Project"}, "values": {"electron_mass_mₑ": 5.5, "electron_masses_by_direction_mₑ": {"along b": 1.9, "along a": 39, "normal to the ab plane": "over 50"}, "electron_density_of_states_mass_mₑ": 5.5, "effective_density_of_conduction_states_at_300_K_per_cm3": 3.2e+20, "distance_to_the_next_conduction_band_of_its_spin_eV": 0.07, "hole_mass_mₑ": 5.3, "hole_masses_by_direction_mₑ": {"along a": 2.7, "along b": 5.7, "normal to the ab plane": "over 50"}, "hole_density_of_states_mass_mₑ": 6.2, "effective_density_of_valence_states_at_300_K_per_cm3": 3.9e+20, "distance_to_the_next_valence_band_of_its_spin_eV": 0.04}, "ground_state": {"method": "r²SCAN+U", "program": "dft", "energy_above_hull_meV_per_atom": 0, "magnetic_order": "antiferromagnetic"}, "notes_on_the_results": {"notes": ["Electrons: 1.94 mₑ along b, 38.6 along a and 18000 normal to the ab plane, with a harmonic mean of 5.55. Their density-of-states mass, with all bands and valleys, is 5.45 mₑ. At the edge's own wavevector, the next band of its spin lies 0.14 eV higher. Among the states within 0.1 eV of the edge, that vertical distance falls to about 0.07 eV.", "Holes: 2.66 mₑ along a, 5.65 along b and 94 normal to the ab plane, with a harmonic mean of 5.33. Their density-of-states mass, with all bands and valleys, is 6.18 mₑ. At the edge's own wavevector, the next band of its spin lies 0.16 eV lower. Among the states within 0.1 eV of the edge, that vertical distance falls to about 0.04 eV.", "The magnetic cell is twice as large as the crystal's primitive cell. That folds the bands, so the next band can be the same one, brought from another wavevector."], "on_the_method": {"known_error": "We have no test on magnets or on bands as narrow as its electrons' and holes', whose masses depend strongly on the functional and the U, and whose real carriers often hop as small polarons."}}, "run_times": {"this_property": ["r²SCAN+U single point with band energies, 9 runs (56 atoms, 60 k-points, spin-polarised): from 2.7 min (bands at 1 k-point) to 9.2 min (bands at 160 k-points) on 16 vCPUs (AMD EPYC), summing to 63 min.", "BoltzTraP2, band interpolation and Boltzmann transport (56 atoms, 28 bands, 389 irreducible k-points): 8 s on 4 vCPUs (Intel Xeon).", "Together these used 17 vCPU-hours."]}}